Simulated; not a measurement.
{"formula": "ZrTe3", "space_group": "P2_1/m", "property": "surface energy and work function", "of": {"face": "(1 0 -1)", "termination": "Te, with 2 Te at 0.26 Å beneath it as cut"}, "method": {"name": "r²SCAN+rVV10 on a slab", "program": "dft", "known_error": "In our r²SCAN tests, work functions were 0.2 eV too low on average and up to 0.7 (37 faces of 16 crystals), and five elements' mean surface energies within 21% of measurement; compounds' are untested."}, "notes": ["The surface stress is rough: in our test on one face of a metal, it went from 0.8 to 1.9 N/m with the mesh and the thickness.", "Layers, chains or molecules can stay where the learned potential left them, with forces under the limit, so the outer atoms' moves are unsure.", "The cut breaks 4.6 Te–Te (3.08 Å) and 4.6 Zr–Te (3.17 Å) bonds per nm², for the two new faces together.", "The slab is bare and stoichiometric. A learned potential (PET-OMat) chose its cut and starting positions, from which r²SCAN+rVV10 relaxed it. A reconstruction may have been missed, and no other thickness was tried.", "The values leave out spin–orbit coupling."], "values": {"surface_energy_J_per_m2": 0.33, "work_function_eV": 4.64, "tensile_surface_stress_averaged_over_directions_N_per_m": -0.3, "outer_atoms_move_out_from_slab_middle_A": {"Te": -0.02}}, "structure": {"cell": {"a": 5.902, "b": 3.943, "c": 10.242, "beta": 97.89}, "sites": [["Zr", "2e", 0.2103, 0.25, 0.3332], ["Te", "2e", 0.0707, 0.25, 0.83], ["Te", "2e", 0.5941, 0.25, 0.8365], ["Te", "2e", 0.7364, 0.25, 0.4466]], "relaxed_in": "r²SCAN+rVV10", "starting_structure": "a measured one from the Crystallography Open Database", "slab": {"atoms": 24, "thickness_A": 16.2, "surface_cell": {"a": 3.94, "b": 11.1, "gamma": 90.0}}}, "ground_state": {"method": "r²SCAN+rVV10", "program": "dft", "energy_above_hull_meV_per_atom": 0, "magnetic_order": "none"}, "run_times": {"this_property": ["The learned potential PET-OMat, first guess at the structure, which DFT may not use (8 atoms): 9 s on 4 vCPUs (Intel Xeon).", "The learned potential PET-OMat, screening and relaxations of candidate slabs, 3 runs (at most 112 atoms): from 26 s (1 face) to 4.4 min (14 faces) on 16 vCPUs, summing to 5.4 min.", "r²SCAN+rVV10 relaxation in a fixed cell, 4 runs (cell with vacuum): from 49 s (16 atoms, 70 k-points, 4 steps) to 6.1 min (24 atoms, 30 k-points, 5 steps) on 16 vCPUs, summing to 18 min.", "r²SCAN+rVV10 single point, 7 runs: from 28 s (8 atoms, 980 k-points) to 1.8 min (24 atoms, 70 k-points, cell with vacuum) on 16 vCPUs, summing to 6.8 min.", "Together these used 8.1 vCPU-hours.", "These runs were for 4 cuts of its faces together."]}}